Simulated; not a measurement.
{"formula": "La2Rh4Ga3Al", "space_group": "P-4m2", "property": "optical response and colour of a metal", "method": {"name": "r²SCAN", "program": "dft", "known_error": "In our tests on 21 metals, its reflectance near 633 nm missed the measured one by 4 percentage points in the median, but by 19 to 28 in copper, TiN and AuAl₂, and in an earlier test by 38 in VN."}, "notes": ["The spectrum is that of independent particles, without local fields or spin–orbit coupling. The free electrons' damping isn't calculated, but taken as 0.1 eV. The transitions between bands are smeared by 0.1 eV, and their lifetimes, which would smooth peaks and dips, are left out.", "A reflectance is a flat surface's at normal incidence, and the colour is that of its mirror reflection in daylight. They and ε are means over polarisations. The film is free-standing and has that mean ε, and the sunlight is AM1.5G. The sphere is far smaller than the wavelength, and a value for a range is a mean over photon energy. The dip is the lowest clear local minimum from 390 to 750 nm, and its place is only rough.", "r²SCAN misplaces the f levels of La, so the transitions from or to them are unreliable.", "The lowest plasmon is taken as the first energy at which ε₁ rises through zero with an ε₂ under 2, or under 5 if that zero is sharp. The strongest peak of energy loss can lie far higher. Over 8 eV ε₁ often grazes zero, so the plasmon can be many eV wide, and another zero could have counted. Its energy hasn't been tested against measurement."], "structure": {"cell": {"a": 4.311, "c": 10.123}, "sites": [["La", "2g", 0, 0.5, 0.2383], ["Rh", "1a", 0, 0, 0], ["Rh", "1b", 0.5, 0.5, 0], ["Rh", "2g", 0, 0.5, 0.6277], ["Ga", "1c", 0.5, 0.5, 0.5], ["Ga", "2g", 0, 0.5, 0.8779], ["Al", "1d", 0, 0, 0.5]], "relaxed_in": "r²SCAN", "starting_structure": "a calculated one from the Alexandria database"}, "values": {"unscreened_plasma_energy_of_free_electrons_eV": 3.79, "least_unscreened_plasma_energy_over_polarisations_eV": 3.02, "polarisation_of_plasmon_and_onset": "across c", "lowest_plasmon_eV": 13.43, "interband_onset_eV": null, "reflectance_percent": {"450 nm": 55, "550 nm": 56, "633 nm": 51, "650 nm": 51}, "permittivity_at_633_nm": {"ε1": 0.65, "ε2": 18}, "dip_in_reflectance": {"wavelength_nm": 640, "reflectance_percent": 51}, "interband_ε2": {"0.5 eV": 59, "0.75 eV": 52, "1 eV": 38, "1.25 eV": 30, "1.5 eV": 26, "2 eV": 19, "3 eV": 13, "5 eV": 5.5}, "colour_CIELAB": {"L*": 79, "a*": -3, "b*": 0, "C*": 3}, "sunlight_absorbed_by_an_opaque_piece_percent": 40, "daylight_through_a_10_nm_film_percent": 23, "width_of_hyperbolic_range_eV": 0.0, "absorption_of_a_small_sphere_in_water_um2_per_um3": {"400 to 700 nm": 16, "700 to 1350 nm": 5.4}, "mean_interband_ε2_from_800_to_2500_nm": 40}, "ground_state": {"method": "r²SCAN", "program": "dft", "energy_above_hull_meV_per_atom": 44, "magnetic_order": "none"}, "notes_on_the_results": {"notes": ["The free electrons' plasma energy is 3.79 eV (4.1 across c and 3.0 along c). The plasmon is given for light polarised across c, where the crystal conducts best. That polarisation's ε₁ first rises through zero at 1.13 eV, but with an ε₂ of 31 that is too damped to count as a plasmon. The lowest zero that is sharp, or has little loss, is the plasmon at 13.43 eV.", "Up to 8 eV, the mean ε₂ of the transitions between bands has a local peak of 5.7 at 6.0 eV. For light polarised across c, the ε₂ of the transitions between bands is already over 1 at 0.3 eV, the lowest energy that is looked at, so no onset is given. A clear window, in which it stays under 1 just above the plasmon, is looked for only where the plasmon lies under 5 eV.", "At 633 nm, depending on the polarisation, it reflects 54% across c and 46% along c, a contrast of 8 points.", "The absorption of a small sphere of it in water has no strong, clear peak between 0.5 and 5 eV, but rises to 85 μm² per μm³ by 5 eV. The sphere's plasmon needs ε₁ near −3.5 and a small ε₂.", "From 6.30 eV to 7.79 eV, ε₁ is negative for one polarisation and positive for another, and that is the widest of several such stretches. But to count as hyperbolic it has to be larger in size than ε₂ in both, and no such range is 0.05 eV wide. Within that stretch it comes nearest at 7.28 eV, where ε is 1.5 + 5.6i across c and −1.2 + 4.5i along c."]}, "run_times": {"this_property": ["r²SCAN single point with independent-particle optics (10 atoms, 294 k-points, 147-point k-mesh for the optics, 170 bands, k·p interpolation between the k-points): 2.3 min on 4 vCPUs (AMD EPYC)."]}}